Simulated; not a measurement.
{"material": "amorphous Si₇₆La₁₈Al₆ oxynitride with 59% N", "family": "silicate glasses and oxynitrides", "design": {"base": "Si", "second": "La", "second_percent": 18, "third": "Al", "third_percent": 6, "fourth": null, "fourth_percent": 0, "nitrogen": 59}, "nominal_atomic_percent": {"Al": 2.45, "La": 7.34, "N": 34.94, "O": 24.28, "Si": 31.0}, "method": "One cell of this glass, which learned potentials quenched from the melt and DFT then relaxed. One cell's values scatter about the glass's. Springs kept the hot anions from pairing. So fast a quench leaves more disorder than a real glass has, and the composition may really crystallise or unmix. VASP then calculated the cells in r²SCAN+rVV10 at one k-point, without spin. A learned potential proposes how the ions follow a strain or a field, and directions in which it slides are pinned. That can leave one cell's modulus a fifth too high. The moduli are Voigt's averages, an upper bound. Neighbours are counted within 1.32 times the cation's usual distance to its three nearest anions, and their means are over the cations. The mean bond length averages each kind of bond's median. The formation energy is from the elements' crystals and molecules, with no correction. The electrons' responses are plain r²SCAN's. The spectrum is of independent electrons on a finer mesh, with the empty bands raised by HSE06's shift. Tauc's line is fitted where α is 30,000 to 200,000 per cm, and no gap is given where it ends well below the cells' lowest transitions. The index is at 633 nm, from ε∞ in a finite field, with that spectrum's dispersion.", "check_against_measurements": {"summary": "Against measurements on dense films and bulk glasses of oxides and oxynitrides, this method's mean error, and its root-mean-square error in a change, were: density 1% low and 5% (45 cases); Young's modulus 18% low and 21% (29 cases); index 1% high and 3% (34 cases); dielectric constant κ 3% low and 37% (76 cases); Tauc gap 13% low and 23% (31 cases, and 1 with no value). Over amorphous materials of all sorts, they were 1% high and 2% for 50 bond lengths, and 1% high and 13% for 53 coordination numbers. No formation energy or thermal conductivity was compared.", "properties": {"density": {"bar": "met", "least_change_taken_as_resolved": "12%"}, "Young's modulus": {"bar": "missed, with an error in a change of 21% (23% among films), against a bar of 11% and 64% for predicting no change", "least_change_taken_as_resolved": "26%"}, "refractive index": {"bar": "missed, with an error in a change of 4.1% among films, against a bar of 3.5% and 19% for predicting no change", "least_change_taken_as_resolved": "7%"}, "dielectric constant κ": {"bar": "missed, with an error in a change of 37% (45% among films), against a bar of 15% and 90% for predicting no change", "least_change_taken_as_resolved": "45%"}, "Tauc gap": {"bar": "missed, with an error in a change of 23%, against a bar of 9% and 39% for predicting no change", "least_change_taken_as_resolved": "26%"}, "mean bond length": {"bar": "missed, with an error in a change of 2.7% among films, against a bar of 2% and 22% for predicting no change", "least_change_taken_as_resolved": "4%"}, "mean coordination number": {"bar": "missed, with an error in a change of 13% (15% among films), against a bar of 10% and 69% for predicting no change", "least_change_taken_as_resolved": "17%"}}}, "atoms_in_the_cell": {"Al": 2, "La": 8, "N": 36, "O": 25, "Si": 32}, "density_g_per_cm3": 3.795, "youngs_modulus_gpa": 145.226, "mean_coordination": 4.714, "mean_bond_length_angstrom": 1.988, "formation_energy_ev_per_atom": -2.006, "bulk_modulus_gpa": 116.156, "shear_modulus_gpa": 56.219, "failures": [], "structure_from_the_learned_potential": {"cubic_cell_side_angstrom": 10.908, "positions_angstrom": {"Al": [[9.403, 2.566, 3.485], [0.207, 9.332, 4.782]], "La": [[4.923, 5.114, 6.899], [3.846, 1.59, 3.991], [0.226, 6.151, 6.125], [6.416, 9.635, 10.266], [8.226, 7.775, 4.104], [5.793, 1.318, 7.734], [3.416, 7.29, 1.343], [10.623, 0.522, 10.707]], "N": [[7.34, 3.649, 8.897], [8.651, 6.321, 8.849], [10.281, 4.799, 10.83], [0.918, 5.248, 3.958], [1.419, 9.135, 6.257], [3.565, 2.39, 1.064], [10.52, 0.114, 6.812], [8.043, 5.631, 0.566], [1.597, 0.387, 1.263], [10.258, 9.664, 1.759], [2.375, 5.271, 6.963], [5.766, 7.219, 10.723], [5.488, 4.463, 0.531], [1.227, 9.71, 9.127], [1.799, 2.655, 3.061], [9.745, 3.989, 2.437], [9.072, 5.552, 4.589], [9.956, 6.872, 2.395], [1.329, 4.236, 9.166], [2.412, 4.985, 0.691], [0.982, 2.77, 6.975], [6.076, 8.464, 5.343], [3.991, 5.758, 9.052], [1.477, 8.412, 1.407], [9.39, 10.188, 4.387], [8.036, 2.884, 0.286], [5.426, 0.2, 1.01], [10.052, 2.268, 9.141], [7.851, 3.063, 4.368], [6.143, 0.902, 3.627], [10.384, 7.571, 10.665], [4.065, 7.137, 3.936], [7.696, 0.934, 6.098], [3.897, 8.663, 9.685], [10.429, 8.246, 7.988], [3.882, 4.62, 2.885]], "O": [[3.591, 0.438, 9.911], [1.587, 6.914, 9.058], [10.337, 7.84, 4.99], [8.388, 8.988, 9.518], [7.631, 9.957, 2.234], [9.826, 4.369, 7.588], [6.057, 9.904, 7.851], [9.367, 1.176, 2.384], [2.056, 0.79, 5.652], [5.651, 7.369, 7.888], [3.345, 10.489, 7.576], [7.712, 0.907, 9.339], [0.874, 2.688, 0.429], [6.049, 6.344, 2.322], [1.336, 10.01, 3.668], [5.448, 2.21, 10.099], [2.917, 3.612, 5.109], [6.155, 5.261, 4.604], [5.171, 9.313, 2.887], [3.791, 3.026, 7.478], [3.814, 9.9, 4.995], [7.48, 4.931, 6.621], [5.522, 2.416, 5.628], [10.254, 1.723, 5.004], [7.975, 8.206, 6.971]], "Si": [[1.909, 2.013, 1.539], [0.576, 1.401, 6.098], [4.466, 1.247, 0.165], [8.426, 2.33, 9.54], [1.036, 4.286, 10.855], [8.784, 7.981, 8.358], [0.394, 9.63, 7.515], [7.73, 4.628, 4.95], [3.832, 4.115, 1.176], [6.387, 5.97, 0.741], [3.039, 9.97, 9.147], [0.071, 3.389, 8.322], [9.184, 0.394, 5.67], [2.381, 5.528, 8.655], [6.85, 1.783, 4.864], [0.526, 8.051, 9.41], [4.745, 7.23, 9.341], [6.094, 10.646, 2.47], [10.249, 5.435, 3.248], [9.007, 4.184, 0.945], [9.127, 10.527, 2.719], [6.491, 3.429, 10.523], [1.118, 9.932, 2.081], [10.709, 7.955, 1.414], [6.353, 8.593, 6.956], [4.765, 8.625, 4.348], [5.013, 5.812, 3.515], [8.297, 4.84, 8.041], [2.69, 10.19, 6.113], [9.343, 6.188, 10.46], [2.191, 4.192, 3.657], [2.485, 3.586, 6.716]]}}, "structure_relaxed_by_dft": {"cubic_cell_side_angstrom": 10.911, "positions_angstrom": {"Al": [[9.412, 2.567, 3.49], [0.213, 9.324, 4.762]], "La": [[4.921, 5.159, 6.873], [3.87, 1.613, 3.977], [0.241, 6.168, 6.157], [6.403, 9.663, 10.25], [8.218, 7.787, 4.132], [5.772, 1.33, 7.735], [3.419, 7.292, 1.337], [10.615, 0.514, 10.685]], "N": [[7.342, 3.64, 8.899], [8.655, 6.308, 8.845], [10.281, 4.812, 10.856], [0.913, 5.251, 3.977], [1.415, 9.136, 6.246], [3.561, 2.389, 1.059], [10.525, 0.129, 6.824], [8.039, 5.642, 0.572], [1.602, 0.392, 1.243], [10.262, 9.672, 1.752], [2.379, 5.261, 6.965], [5.751, 7.23, 10.738], [5.491, 4.473, 0.534], [1.246, 9.715, 9.119], [1.798, 2.657, 3.064], [9.754, 3.998, 2.452], [9.069, 5.567, 4.596], [9.966, 6.888, 2.412], [1.31, 4.245, 9.169], [2.414, 4.979, 0.678], [0.988, 2.765, 6.98], [6.084, 8.458, 5.349], [3.992, 5.766, 9.04], [1.477, 8.418, 1.381], [9.405, 10.183, 4.387], [8.037, 2.895, 0.298], [5.41, 0.187, 1.022], [10.06, 2.269, 9.163], [7.855, 3.059, 4.37], [6.138, 0.893, 3.636], [10.389, 7.573, 10.664], [4.06, 7.124, 3.98], [7.699, 0.922, 6.101], [3.894, 8.667, 9.697], [10.431, 8.259, 7.997], [3.87, 4.626, 2.883]], "O": [[3.644, 0.437, 9.881], [1.573, 6.909, 9.039], [10.332, 7.845, 5.024], [8.366, 8.955, 9.537], [7.636, 9.954, 2.234], [9.818, 4.349, 7.572], [6.053, 9.924, 7.839], [9.355, 1.179, 2.391], [2.058, 0.789, 5.643], [5.657, 7.382, 7.9], [3.351, 10.486, 7.562], [7.731, 0.888, 9.374], [0.872, 2.694, 0.429], [6.029, 6.359, 2.323], [1.348, 9.997, 3.648], [5.463, 2.206, 10.115], [2.927, 3.617, 5.107], [6.159, 5.255, 4.596], [5.183, 9.294, 2.896], [3.804, 3.019, 7.482], [3.816, 9.893, 4.986], [7.47, 4.93, 6.617], [5.525, 2.405, 5.631], [10.265, 1.726, 4.991], [7.98, 8.213, 6.973]], "Si": [[1.902, 2.017, 1.537], [0.578, 1.408, 6.094], [4.472, 1.251, 0.169], [8.43, 2.325, 9.558], [1.028, 4.294, 10.857], [8.791, 7.97, 8.361], [0.396, 9.635, 7.508], [7.734, 4.624, 4.948], [3.832, 4.118, 1.172], [6.383, 5.983, 0.743], [3.048, 9.974, 9.137], [0.07, 3.386, 8.321], [9.189, 0.388, 5.675], [2.381, 5.522, 8.656], [6.861, 1.772, 4.871], [0.532, 8.061, 9.415], [4.741, 7.235, 9.349], [6.096, 10.639, 2.476], [10.249, 5.447, 3.261], [9.007, 4.19, 0.965], [9.136, 10.527, 2.72], [6.498, 3.435, 10.533], [1.122, 9.939, 2.06], [10.709, 7.958, 1.41], [6.358, 8.6, 6.963], [4.766, 8.617, 4.359], [5.003, 5.809, 3.516], [8.292, 4.826, 8.039], [2.687, 10.191, 6.098], [9.344, 6.192, 10.464], [2.182, 4.195, 3.662], [2.496, 3.578, 6.717]]}}, "run_times": ["melt and quench on the learned potential PET-MAD-S 1.6, 6 runs (98 to 103 atoms): 7,058 to 8,125 s each on 4 vCPUs (AMD EPYC).", "r²SCAN+rVV10 relaxation in VASP, 6 runs (98 to 103 atoms): 341 to 560 s each on 16 vCPUs (AMD EPYC, Intel Xeon).", "r²SCAN response to a field in VASP, 4 runs (98 to 103 atoms): 976 to 1,289 s each on 16 vCPUs (Intel Xeon).", "r²SCAN+rVV10 force constants in VASP, 4 runs (98 to 103 atoms): 573 to 788 s each on 16 vCPUs (AMD EPYC, Intel Xeon).", "r²SCAN+rVV10 elastic constants in VASP, 6 runs (98 to 103 atoms): 808 to 1,417 s each on 16 vCPUs (AMD EPYC, Intel Xeon).", "HSE06 levels in VASP, 4 runs (98 to 103 atoms): 156 to 310 s each on 16 vCPUs (AMD EPYC, Intel Xeon).", "r²SCAN optical spectrum in VASP, 4 runs (98 to 103 atoms): 550 to 720 s each on 16 vCPUs (Intel Xeon)."]}